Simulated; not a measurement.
{"formula": "K3NaW2O8", "space_group": "C2/c", "property": "Seebeck coefficient against doping and temperature", "of": {"carriers": "electrons"}, "method": {"name": "Boltzmann equation at a constant relaxation time, on r²SCAN's bands with spin–orbit coupling", "program": "The DFT code and BoltzTraP2 26.3.1", "known_error": "In our only tests with gaps over 1 eV in r²SCAN, on three oxides and TiCoSb, whose gaps reach 2.2 eV, it fell short of all 14 measured coefficients, typically by a third. Our checks add no k-points between the lines that a note describes, so a value can occasionally be off by several times what they show, above all where many bands cross near an edge, as in a supercell."}, "notes": ["Each mass is that of one parabolic band with as many electrons and the same conductivity or Seebeck coefficient.", "The values without an axis are for grains of all orientations side by side. In so low a symmetry the axes are the conductivity's principal ones, which are found anew at each doping and temperature.", "While one sign of carrier conducts, the coefficient depends on how the relaxation time changes with energy, and not on its length. The second set of values has scattering in proportion to the density of states, which in doped crystals missed measurements by more, nearly always falling short, and sometimes had the wrong sign.", "Doping only moves the Fermi level in the static crystal's bands, which is crude at 10²¹ per cm³. Phonon drag and polarons are left out, and whether the crystal can be so doped or so heated isn't calculated.", "The remaining notes are on the crystal's structure and ground state.", "In a wide-gap oxide of Ti, V, Nb, Ta, Mo or W, the gap in r²SCAN is typically 0 to 15% below the measured edge of absorption, by our tests."], "caution": "Some of these results are doubtful; see the notes after them.", "values": {"net_doping_per_cm3": [1e+18, 1e+19, 1e+20, 1e+21], "seebeck_coefficient_microvolt_per_K": {"300 K": [-676, -477, -280, -85], "600 K": [-743, -544, -346, -150], "900 K": [-803, -604, -407, -214]}, "seebeck_coefficient_with_scattering_by_density_of_states_microvolt_per_K": {"300 K": [-569, -371, -180, -28], "600 K": [-683, -485, -288, -101], "900 K": [-796, -598, -402, -229]}, "seebeck_coefficient_by_axis_microvolt_per_K": {"best conducting": {"300 K": [-675, -476, -278, -78], "600 K": [-736, -538, -339, -141], "900 K": [-792, -594, -396, -202]}, "second": {"300 K": [-677, -479, -282, -83], "600 K": [-742, -543, -345, -148], "900 K": [-806, -607, -409, -218]}, "third": {"300 K": [-674, -476, -282, -110], "600 K": [-762, -564, -366, null], "900 K": [null, null, null, null]}}, "conductivity_over_relaxation_time_1e18_per_ohm_m_s": {"300 K": [0.0055, 0.055, 0.53, 3.6], "600 K": [0.0025, 0.025, 0.24, 1.9], "900 K": [0.0015, 0.015, 0.15, 1.3]}, "conductivity_over_relaxation_time_by_axis_1e18_per_ohm_m_s": {"best conducting": {"300 K": [0.0078, 0.077, 0.75, 5.1], "600 K": [0.0034, 0.034, 0.34, 2.6], "900 K": [0.002, 0.02, 0.19, 1.7]}, "second": {"300 K": [0.006, 0.06, 0.58, 4.1], "600 K": [0.0027, 0.027, 0.27, 2.1], "900 K": [0.0016, 0.016, 0.16, 1.4]}, "third": {"300 K": [0.0027, 0.027, 0.25, 1.7], "600 K": [0.0014, 0.013, 0.13, null], "900 K": [null, null, null, null]}}, "fermi_level_above_the_conduction_band_bottom_eV": {"300 K": [-0.14, -0.08, -0.02, 0.05], "600 K": [-0.36, -0.24, -0.12, 0.01], "900 K": [-0.6, -0.42, -0.24, -0.05]}, "conductivity_mass_in_electron_masses": {"300 K": [5.1, 5.1, 5.4, 7.7], "600 K": [11, 11, 12, 14], "900 K": [19, 19, 19, 22]}, "seebeck_mass_in_electron_masses": {"300 K": [4.1, 4.1, 4.0, 3.0], "600 K": [3.4, 3.4, 3.4, 3.0], "900 K": [3.7, 3.7, 3.7, 3.6]}, "highest_power_factor_over_relaxation_time_1e10_W_per_m_K2_s": {"300 K": 5.1, "600 K": 4.8, "900 K": 5.9}, "doping_at_that_power_factor_per_cm3": {"300 K": 3e+20, "600 K": 6e+20, "900 K": 1e+21}, "seebeck_coefficient_at_that_power_factor_microvolt_per_K": {"300 K": -192, "600 K": -198, "900 K": -214}, "gap_of_these_bands_eV": 5.59}, "structure": {"cell": {"a": 10.406, "b": 6.04, "c": 15.212, "beta": 90.62}, "sites": [["K", "4e", 0, 0.066, 0.25], ["K", "8f", 0.173, 0.4726, 0.9155], ["Na", "4a", 0, 0, 0], ["W", "8f", 0.1613, 0.4751, 0.6391], ["O", "8f", 0.0721, 0.2257, 0.6243], ["O", "8f", 0.0795, 0.3111, 0.0801], ["O", "8f", 0.1759, 0.4401, 0.2505], ["O", "8f", 0.1858, 0.0529, 0.4116]], "relaxed_in": "r²SCAN", "starting_structure": "a measured one from the Crystallography Open Database"}, "ground_state": {"method": "r²SCAN", "program": "dft", "energy_above_hull_meV_per_atom": 4, "magnetic_order": "none"}, "notes_on_the_results": {"notes": ["The electrons are so heavy that they may hop rather than move in bands, which the calculation assumes.", "The bands have a gap of 5.59 eV, against a gap of 5.60 eV without spin–orbit coupling.", "The sums count the calculated bands' states within 1.2 eV of the band edges, with BoltzTraP2's limit on the Fermi function's argument (fd._FD_XMAX) set to 60. For the second set, our script finds the mean squared velocity at each energy in bins of 0.005 meV, on up to eight randomly shifted k-meshes.", "BoltzTraP2 interpolated the bands from 390 k-points that symmetry leaves distinct, and misses further points near the edges by about 1 meV. The crystal's lattice planes lie up to 15.2 Å apart, so each k-point near a band edge was put on a line of 16 across the zone, at right angles to those planes. As a check, the sums were repeated with lines of half as many, and with a Fourier series that is smoother from one line to the next, each time with other random shifts. That changes the given tables of Seebeck coefficients and conductivities by 5% or less, with a coefficient's size taken as at least 86 μV/K and at most 500. Any that it changes by over 5%, or doesn't give, is null, as is an axis's coefficient wherever its conductivity is. So is any mass or power factor that rests on one, or itself changes by over 10%, or whose best doping isn't settled.", "The highest power factor is sought among the dopings of 10¹⁷ to 10²¹ per cm³ that give the coefficient the carriers' own sign, and leave the Fermi level within 0.5 eV of the gap. At 900 K it is still rising at one of those limits."]}, "run_times": {"this_property": ["r²SCAN+SOC single point with band energies, 3 runs (28 atoms, 24 k-points): from 28 s (bands at 26 k-points) to 2.4 min (bands at 76 k-points) on 16 vCPUs (Intel Xeon), summing to 3.3 min.", "r²SCAN+SOC single point with band energies, 2 runs (28 atoms, 24 k-points, bands at 160 k-points): 3.8 to 4.0 min each on 16 vCPUs (Intel Xeon).", "BoltzTraP2, band interpolation and Boltzmann transport, 3 runs (28 atoms, 34 bands): from 43 s (198 irreducible k-points) to 59 s (390 irreducible k-points) on 4 vCPUs (AMD EPYC), summing to 2.5 min.", "Together these used 3.1 vCPU-hours."]}}